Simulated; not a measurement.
{"formula": "ZrTiCo4", "space_group": "F-43m", "property": "orbital make-up of the electronic states", "method": {"name": "r²SCAN, with Löwdin's projections of the states", "program": "our DFT code", "known_error": "In our tests on 61 crystals, our DFT code and VASP agreed within 0.05 eV on a centre and 1 point on a share nine times in ten, but another choice of orbitals often changes a share by 10 to 60% of itself, and typically moves a centre by 0.1 eV, or by 0.3 for an early metal's d and 0.7 for a metal's p."}, "notes": ["Our DFT code projects the states on free atoms' orbitals, made orthogonal by Löwdin's method, and our own script averages over energy, so counts and shares are approximate.", "A shell's centre is the mean energy of the middle 80% of its filled states, over all its element's atoms, and its marks are the means around their 10% and 90% points. Its count includes its share of the bonds, so a formally empty shell has one too.", "Energies are from the Fermi level, and states are counted down to −12 eV, or −17 for Zr 4d and Ti 3d. A shell may have gaps between its marks, so its centre is a mean and needn't be a level. Weight in a distant band can pull a mark far out, and the centre too.", "Densities of states are of both spins, and are converged to about 5%, except beside narrow peaks and in dips. Those at the Fermi level are averaged over about 0.1 eV, so beside a steep edge they take in its tail.", "The rest of the states lies in shells that aren't named, such as most elements' outer s, or in no orbital, as between the atoms. Most metals' empty p shells aren't projected on, so their neighbours' counts and shares take in part of that weight.", "The remaining notes are on the crystal's structure and ground state.", "r²SCAN puts the magnetic metals Cr, Fe and Co too low in energy beside many of their compounds, so one that has been made can seem unstable, most of all where that element is among its competing phases.", "r²SCAN can give a metal moments that are too large, or that the real one lacks, and can choose the wrong order."], "structure": {"cell": {"a": 6.824}, "sites": [["Zr", "4a", 0, 0, 0], ["Ti", "4c", 0.25, 0.25, 0.25], ["Co", "16e", 0.6248, 0.6248, 0.6248]], "relaxed_in": "r²SCAN", "starting_structure": "a calculated one from the Alexandria database"}, "values": {"filled_shells": {"Zr 4d": {"electrons_per_atom": 3.3, "centre_eV": -2.76, "lower_mark_eV": -4.9, "upper_mark_eV": -0.7}, "Ti 3d": {"electrons_per_atom": 2.9, "centre_eV": -2.14, "lower_mark_eV": -4.4, "upper_mark_eV": -0.4}, "Co 3d": {"electrons_per_atom": 7.8, "centre_eV": -2.68, "lower_mark_eV": -4.4, "upper_mark_eV": -0.9}}, "states_at_the_fermi_level_per_eV_per_atom": 0.62, "mean_states_per_eV_per_atom_in_ranges_from_the_fermi_level": {"−1.5 to 0 eV": 0.85, "−0.3 to 0 eV": 0.72, "0 to 0.3 eV": 0.97, "0 to 1.5 eV": 1.41}, "shares_at_the_fermi_level_percent": {"Co 3d": 49, "Ti 3d": 20, "Zr 4d": 15, "the rest": 16}, "states_at_the_fermi_level_per_eV_per_atom_of_its_element": {"Zr 4d": 0.56, "Ti 3d": 0.74, "Co 3d": 0.46}}, "ground_state": {"method": "r²SCAN", "program": "our DFT code", "energy_above_hull_meV_per_atom": 63, "magnetic_order": "ferrimagnetic"}, "notes_on_the_results": {"notes": ["Within 1.5 eV of the Fermi level the density of states, per eV and atom and averaged over about 0.1 eV, is highest (2.48) at +0.80 eV. It stays above half of that from +0.23 to +0.97 eV. Within 1.5 eV of the Fermi level it is lowest (0.60) at −0.05 eV."]}, "run_times": {"this_property": ["Our DFT code, r²SCAN single point with density of states (6 atoms, 9×9×9 k-mesh, 17×17×17 k-mesh for the density of states, spin-polarised): 83 s on 4 vCPUs (AMD EPYC)."]}}